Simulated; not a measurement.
{"formula": "Ca2Ni4GaGe3", "space_group": "P-4m2", "property": "electric field gradients and quadrupole couplings", "method": {"name": "r²SCAN", "program": "our DFT code", "known_error": "In our tests on 74 crystals, 83 quadrupole couplings of various elements lay typically 10% from the measured ones, and within 25% four times in five, though small ones can be far off."}, "notes": ["The gradients are for atoms at rest. Vzz is the tensor's principal value of largest size. A coupling is the size of eQVzz/h, for the isotope's tabulated quadrupole moment Q (Stone, IAEA, INDC(NDS)-0833, 2021). A site's number counts its element's sites in the structure's order."], "caution": "Some of these results are doubtful; see the notes after them.", "values": {"sites": {"Ca": {"Vzz_1e21_V_per_m2": 0.8, "asymmetry": 0.44, "isotope": "43Ca", "quadrupole_coupling_size_MHz": 0.793, "highest_NQR_line_MHz": 0.167}, "Ni1": {"Vzz_1e21_V_per_m2": 0.3, "asymmetry": 0.0, "isotope": "61Ni", "quadrupole_coupling_size_MHz": 1.18, "highest_NQR_line_MHz": 0.589}, "Ni2": {"Vzz_1e21_V_per_m2": 0.47, "asymmetry": 0.0, "isotope": "61Ni", "quadrupole_coupling_size_MHz": 1.83, "highest_NQR_line_MHz": 0.916}, "Ni3": {"Vzz_1e21_V_per_m2": 1.87, "asymmetry": 0.1, "isotope": "61Ni", "quadrupole_coupling_size_MHz": 7.32, "highest_NQR_line_MHz": 3.67}, "Ga": {"Vzz_1e21_V_per_m2": -4.11, "asymmetry": 0.0, "Vzz_axis": "along c", "isotope": "69Ga", "quadrupole_coupling_size_MHz": 17.0, "highest_NQR_line_MHz": 8.5}, "Ge1": {"Vzz_1e21_V_per_m2": -6.5, "asymmetry": 0.0, "isotope": "73Ge", "quadrupole_coupling_size_MHz": 30.8, "highest_NQR_line_MHz": 5.13}, "Ge2": {"Vzz_1e21_V_per_m2": -0.45, "asymmetry": 0.92, "isotope": "73Ge", "quadrupole_coupling_size_MHz": 2.11, "highest_NQR_line_MHz": 0.327}}}, "structure": {"cell": {"a": 4.074, "c": 9.716}, "sites": [["Ca", "2g", 0, 0.5, 0.2477], ["Ni", "1a", 0, 0, 0], ["Ni", "1b", 0.5, 0.5, 0], ["Ni", "2g", 0, 0.5, 0.6313], ["Ga", "1c", 0.5, 0.5, 0.5], ["Ge", "1d", 0, 0, 0.5], ["Ge", "2g", 0, 0.5, 0.8751]], "relaxed_in": "r²SCAN", "starting_structure": "a calculated one from the Alexandria database"}, "ground_state": {"method": "r²SCAN", "program": "our DFT code", "energy_above_hull_meV_per_atom": 12, "magnetic_order": "none"}, "notes_on_the_results": {"notes": ["By Löwdin's projections, Ga's p orbital along the axis of Vzz holds 0.92 electrons, and the two across it 0.73 each on average. These counts move charge from anions to cations, so they compare only between sites with like neighbours, and to about 0.03 electron. In our tests an imbalance of under 0.2 electron followed the gradient poorly.", "The gradient at Ni1, Ni2 and Ni3 is less sure than the known error says. In our repeats of gradients over 0.3 × 10²¹ V/m² that passed our other checks, our DFT code's and VASP's sizes differed by over a quarter at 17 of 48 sites of Ni and 12 of 44 of Ir, against 4% of all others.", "At Ca, Ni1, Ni2, Ni3, Ge1 and Ge2, a coarser mesh of k-points may change the gradient by up to a quarter, or by 0.04 × 10²¹ V/m² where it is small.", "Where the asymmetry is near 1, Vzz's sign and axis say little."]}, "run_times": {"this_property": ["Our DFT code, r²SCAN single point with electric field gradients (10 atoms, 2,352 k-points): 41 s on 16 vCPUs (AMD EPYC).", "Our DFT code, r²SCAN single point with electric field gradients (10 atoms, 1,152 k-points): 72 s on 4 vCPUs (AMD EPYC).", "Our DFT code, r²SCAN single point (10 atoms, 576 k-points): 56 s on 4 vCPUs (AMD EPYC).", "Together these used 19 vCPU-minutes."]}}